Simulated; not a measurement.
{"formula": "Y2Ru3Cu", "space_group": "R-3m", "property": "magnetic moments under pressure", "method": {"name": "r²SCAN, from cells of slightly less and more volume with the shape and atoms relaxed, at 0 K", "program": "dft", "known_error": "In our tests of r²SCAN on three strongly magnetic metals, the net moment's fall with pressure was within 12% of the measured one in two of them, but three times too small in YFe₂, and in 29 crystals whose d ln m/d ln V was 1 or more, another meta-GGA found no magnetic order in half, and typically differed by a factor of two in the rest."}, "notes": ["The remaining notes are on the crystal's structure and ground state.", "r²SCAN can give a metal moments that are too large, or that the real one lacks, and can choose the wrong order."], "caution": "The crystal's structure or ground state is in some doubt; see the notes after the results.", "structure": {"cell": {"a": 5.256, "c": 13.036}, "sites": [["Y", "6c", 0, 0, 0.3777], ["Ru", "9d", 0.5, 0, 0.5], ["Cu", "3a", 0, 0, 0]], "relaxed_in": "r²SCAN", "starting_structure": "a calculated one from the Alexandria database"}, "values": {"log_moment_slope_with_log_volume": 6.2, "hydrostatic_bulk_modulus_GPa": 146}, "ground_state": {"method": "r²SCAN", "program": "dft", "energy_above_hull_meV_per_atom": 13, "magnetic_order": "antiferromagnetic", "kind_of_order_is_decided_in_this_method": false}, "notes_on_the_results": {"notes": ["With 2% less and more volume (steps of 0.02 in ln V), and the shape and atoms relaxed, in the same magnetic order, the pressure changes by +3.05 and −2.78 GPa, which is a bulk modulus of 146 GPa. Each 1% of volume changes a by 0.30% and c by 0.41%.", "The integral of the spin density's size, which is 0.36 μB per atom, changes by −12.84% when squeezed and by +11.97% when stretched, so d ln m/d ln V is 6.20.", "The remaining notes are on the crystal's structure and ground state.", "The magnetic order is undecided, since the lowest states are too close to rank with confidence.", "The ground state leaves out spin–orbit coupling, which is strong on Ru, and can change or remove the moments, and with them the order and any gap."]}, "run_times": {"this_property": ["r²SCAN relaxation in a fixed cell, 5 runs (12 atoms, 500 k-points, spin-polarised): from 33 s to 56 s (both of those: 3 steps) on 16 vCPUs (Intel Xeon), summing to 3.3 min."]}}